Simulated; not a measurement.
{"formula": "InCrSeF2", "space_group": "P4/mmm", "property": "magnetic ordering temperature, exchange couplings and magnons", "method": {"name": "r²SCAN linear response, with a classical Monte Carlo", "program": "The DFT code and UppASD 6.0.2"}, "notes": ["The spins are turned slightly, with all the electrons free to relax, and the energy is mapped on E = −Σ J e·e over pairs of unit vectors, so a positive J favours parallel spins.", "The Curie–Weiss temperature is much rougher than an ordering temperature, and can have the wrong sign where couplings compete.", "A coupling's neighbours are the number of such pairs that an atom of its first site has, on average.", "The remaining notes are on the crystal's structure and ground state.", "Without a U, r²SCAN can turn an insulating oxide or halide with moments into a metal.", "r²SCAN can give a metal moments that are too large, or that the real one lacks, and can choose the wrong order."], "caution": "Some of these results are doubtful; see the notes after them.", "structure": {"cell": {"a": 4.016, "c": 5.492}, "sites": [["In", "1a", 0, 0, 0], ["Cr", "1d", 0.5, 0.5, 0.5], ["Se", "1c", 0.5, 0.5, 0], ["F", "2e", 0, 0.5, 0.5]], "relaxed_in": "r²SCAN", "starting_structure": "a calculated one from the Alexandria database"}, "values": {"curie_temperature_K": 190, "mean_field_temperature_K": 284, "curie_weiss_temperature_K": 284, "model_keeps_the_order": true, "magnon_bandwidth_meV": 70, "spin_wave_stiffness_meV_Å2": 126, "exchange_stiffness_pJ_per_m": 2.2, "mean_spins_with_what_they_induce_μB": {"Cr": 3.77}, "chief_couplings": [{"pair": "Cr–Cr", "distance_Å": 4.02, "neighbours": 4, "J_meV": 4.2}, {"pair": "Cr–Cr", "distance_Å": 5.49, "neighbours": 2, "J_meV": 24.4}, {"pair": "Cr–Cr", "distance_Å": 6.8, "neighbours": 8, "J_meV": 1.0}, {"pair": "Cr–Cr", "distance_Å": 8.03, "neighbours": 4, "J_meV": 0.8}, {"pair": "Cr–Cr", "distance_Å": 10.98, "neighbours": 2, "J_meV": -1.8}]}, "ground_state": {"method": "r²SCAN", "program": "dft", "energy_above_hull_meV_per_atom": 157, "magnetic_order": "ferromagnetic"}, "notes_on_the_results": {"notes": ["An oxide or a halide without a gap is often a false metal, whose couplings can be far from the real crystal's.", "In this calculation it is a metal.", "All of one atom's couplings add up to: Cr +73.5 meV. The model fades them out between 12 and 24 Å, and each sum is of the faded ones, though the chief couplings are given whole.", "In the model this order is stable against every small turn, so no spiral, canting or other order lies lower.", "The magnons are from linear spin-wave theory without anisotropy. Their stiffness is the geometric mean of three principal values that run from 80 to 320 meV Å². The higher magnons would be broadened by the electrons' spin flips.", "The response is on a k-mesh of 1,000 points, with a smearing of 0.1 eV.", "A metal's distant couplings converge slowly. In our test on 142 metals of up to 16 atoms, by the force theorem, a k-mesh 1.5 times as fine, with the couplings faded out by 36 Å, changed the mean-field temperature by a median 1%. It changed those stiffnesses and magnon speeds that we would give as values by a median 3%, and one in ten by over 14%, and it reversed the order's stability against small turns in 9 of the metals."]}, "run_times": {"this_property": ["r²SCAN single point (5 atoms, 245 k-points, spin-polarised, light settings): 9 s on 4 vCPUs (Intel Xeon).", "r²SCAN single point with exchange couplings (5 atoms, 1,000 k-points, spin-polarised): 2.8 min on 4 vCPUs (Intel Xeon).", "UppASD, classical Heisenberg Monte Carlo temperature scan with the model's ground state and spin waves (1 spin and 326 couplings per cell, supercells of some thousands of spins): 5.0 min on 2 vCPUs (AMD EPYC).", "Together these used 22 vCPU-minutes."]}}